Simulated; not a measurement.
{"formula": "C9H3Co2FO6", "space_group": "C2/c", "property": "relaxed structure and formation energy", "method": {"name": "r²SCAN+rVV10", "program": "dft", "known_error": "On molecular and organic crystals with hydrogen in our tests, none with a Hubbard U, it put 14 formation energies 0.1 eV per atom below their measured enthalpies, and made volumes 5% too small, on average. Its competing phases and elements may have used any of our builds. Put on one zero, their energies agreed within 0.13 meV per atom in nine of ten, but about one magnetic run in fifty ended in another state."}, "notes": ["The hull is built from a list of measured and predicted phases of these elements, in the same method. Most of those were relaxed by a learned potential and then loosely by DFT, which in a few left the potential's cell as it was.", "In our tests the cohesive energies of 22 transition metals missed by 0.4 eV per atom on average, and a compound carries its elements' errors in proportion.", "An organic compound can lie far above the hull and still keep, since its bonds change only over high barriers.", "The groups are judged by their atoms' distances, and leave out bonds to metals.", "A label such as H1 counts that element's sites, in the structure's order.", "Our list of phases has no other structure of this formula, so none was compared.", "Without a U, the gap in r²SCAN+rVV10 of a compound with moments on an open d shell can be several times too narrow.", "r²SCAN+rVV10 can choose the wrong magnetic order, or give one to a crystal that really has none."], "values": {"formation_energy_eV_per_atom": -0.733, "energy_above_hull_meV_per_atom": 171, "cohesive_energy_eV_per_atom": 5.7, "band_gap_eV": 1.76, "gap_is_direct": true, "least_direct_gap_eV": 1.76, "density_g_per_cm3": 2.54, "volume_Å3_per_atom": 10.71, "magnetic_order": "antiferromagnetic", "kind_of_order_is_decided_in_this_method": true, "net_moment_μB_per_formula_unit": 0.0, "covalent_groups_of_non_metals_per_formula_unit": {"C9H3O6": 1}, "dimensions_of_bonding": 3, "is_polar": false, "nearest_neighbours_Å": {"H–C": 1.08, "C–O": 1.24, "C–C": 1.39, "Co–O": 1.95, "Co–F": 2.09}, "neighbours": {"Co": "4 O at 1.95 to 2.08 Å and 2 F at 2.09 and 2.22 Å [CoO₄F₂ octahedron, uneven bonds, angles 72 to 112°]", "H1 and H2": "1 C at 1.08 Å", "C1 and C4": "1 H at 1.08 Å and 2 C at 1.39 to 1.40 Å (C–C–C 119 to 121°)", "C2 and C5": "3 C at 1.39 to 1.49 Å", "C3 and C6": "2 O at 1.24 to 1.29 Å (124 to 126° apart) and 1 C at 1.49 Å", "O1 and O2": "1 C at 1.24 to 1.26 Å and 1 Co at 1.95 to 2.05 Å (C–O–Co 130 to 137°)", "O3": "1 C at 1.29 Å and 2 Co at 2.06 and 2.08 Å", "F": "4 Co (2 at 2.09 and 2 at 2.22 Å)"}, "shortest_distances_of_other_pairs_Å": {"Co–Co": 3.2}, "lowest_mixture_of_other_formulas": [{"formula": "CoCO3", "space_group": "R-3c", "share_of_atoms": 0.357, "formation_energy_eV_per_atom": -1.426, "structure_is_from": "the Materials Project"}, {"formula": "C", "share_of_atoms": 0.357}, {"formula": "CoF2·4H2O", "space_group": "Pca2_1", "share_of_atoms": 0.268, "formation_energy_eV_per_atom": -1.322, "structure_is_by_analogy": true}, {"formula": "CoF2", "space_group": "P4_2/mnm", "share_of_atoms": 0.018, "formation_energy_eV_per_atom": -2.26, "structure_is_from": "the Materials Project"}], "energy_above_that_mixture_meV_per_atom": 171}, "measured": ["Measured at 150 K: a = 10.741 Å, b = 18.842 Å, c = 5.078 Å and β = 115.93° (Nadeem et al., Dalton transactions, 2010; COD 7026690). The relaxed volume is 2.7% smaller. In the measured cell, the relaxed fractional coordinates put every atom but H within 0.05 Å of its measured place, and every H within 0.15 Å. A measured place of H is often rough, above all where it was found with X-rays, which hardly see H and put it too near the atom that it is bonded to.", "Measured: volume 11.00 Å³/atom (150 K, diffraction)."], "structure": {"cell": {"a": 10.492, "b": 18.817, "c": 5.024, "beta": 114.93}, "sites": [["Co", "8f", 0.1499, 0.0529, 0.1216], ["H", "4e", 0, 0.5384, 0.25], ["H", "8f", 0.1587, 0.2641, 0.1926], ["C", "4e", 0, 0.596, 0.25], ["C", "4e", 0, 0.7432, 0.25], ["C", "4e", 0, 0.8225, 0.25], ["C", "8f", 0.09, 0.2935, 1], ["C", "8f", 0.0937, 0.3673, 0.9946], ["C", "8f", 0.1968, 0.4098, 0.2409], ["O", "8f", 0.0717, 0.1471, 0.9903], ["O", "8f", 0.222, 0.3958, 0.4999], ["O", "8f", 0.2463, 0.0386, 0.8391], ["F", "4e", 0, 0.0109, 0.25]], "relaxed_in": "r²SCAN+rVV10", "before_relaxation": {"source": "a measured one from the Crystallography Open Database", "space_group": "C2/c", "cell": {"a": 10.741, "b": 18.842, "c": 5.078, "beta": 115.93}, "sites": [["Co", "8f", 0.1482, 0.0514, 0.1196], ["H", "4e", 0, 0.546, 0.25], ["H", "8f", 0.1502, 0.2682, 0.168], ["C", "4e", 0, 0.5964, 0.25], ["C", "4e", 0, 0.7435, 0.25], ["C", "4e", 0, 0.823, 0.25], ["C", "8f", 0.0907, 0.2934, 0.9969], ["C", "8f", 0.094, 0.367, 0.9927], ["C", "8f", 0.1978, 0.4093, 0.2416], ["O", "8f", 0.0731, 0.1468, 0.9873], ["O", "8f", 0.2217, 0.3962, 0.4977], ["O", "8f", 0.2431, 0.0401, 0.8359], ["F", "4e", 0, 0.013, 0.25]]}}, "notes_on_the_results": {"notes": ["DFT reaches this structure both by itself and after a learned potential has taken the relaxation's first steps. No distortion of lower symmetry was looked for, except any that an order of spins or orbitals brings, so the crystal may be unstable against one.", "Through its 4 O and 2 F, Co shares edges with 3 Co, and corners with 2 Co (Co–F–Co 115 to 136°). That count leaves out C.", "The formation energy is relative to ferromagnetic fcc Co (lower in r²SCAN+rVV10 than its usual form), H₂ molecules, graphite, O₂ molecules and F₂ molecules.", "The band gap is direct, at the zone-boundary point k = (0, 1, 0). The valence bands are as high at the zone-boundary point k = (0.5, 0.5, 0), to within 0.01 eV. The conduction bands are as low at a point near k = (0.25, 0.96, −0.39), to within 0.01 eV. Here k is in the reciprocal axes of the conventional cell."]}, "run_times": {"relaxation_and_ground_state": ["The learned potential PET-OMat, first guess at the structure, which DFT may not use (42 atoms): 11 s on 4 vCPUs (Intel Xeon).", "r²SCAN+rVV10 single point, 22 runs: from 7 s (42 atoms, 24 k-points, light settings) to 2.1 min (42 atoms, 96 k-points, spin-polarised) on 16 vCPUs (AMD EPYC), summing to 11 min.", "r²SCAN+rVV10 relaxation, 3 runs (42 atoms, spin-polarised): from 19 s (24 k-points, 2 steps) to 42 s (24 k-points, 8 steps) on 16 vCPUs (AMD EPYC), summing to 1.7 min.", "r²SCAN+rVV10 single point with band energies, 2 runs (42 atoms, 96 k-points, spin-polarised): 2.0 min (bands at 30 k-points) and 3.4 min (bands at 45 k-points) on 16 vCPUs (AMD EPYC).", "Together these used 4.9 vCPU-hours."]}}